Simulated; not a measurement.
{"formula": "Sr2MnN3", "space_group": "P-1", "property": "electronic permittivity and Born charges", "method": {"name": "HSE06 perturbation theory, with the ions held, on the structure from r²SCAN, in its magnetic order", "program": "dft", "known_error": "In our tests of HSE06 on 15 magnetic insulators, beside four in which it gave no value or didn't finish, the electronic permittivity was typically 6% from the measured one, and no crystal's mean error was much over 10%, except in two compounds of Eu, whose values were 20 and 51% too high."}, "notes": ["The indices and the reflectance, at normal incidence, hold well below the gap and above the vibrations, and the polarisability is by Clausius and Mossotti's relation. A single permittivity is a mean over directions, and the single index and the reflectance follow from the mean electronic permittivity. The principal indices are listed lowest first, and the birefringence is their spread.", "Tensors have x along a and y in the plane of a and b, and a Born tensor is that of the atom at its site's listed position, with a row for each direction of the field. An element's sites are numbered in the structure's order.", "The structure's stability wasn't tested in HSE06.", "The remaining notes are on the crystal's structure and ground state.", "r²SCAN can choose the wrong magnetic order, or give one to a crystal that really has none."], "caution": "Some of these results are doubtful; see the notes after them.", "structure": {"cell": {"a": 5.662, "b": 5.952, "c": 6.641, "alpha": 73.13, "beta": 68.42, "gamma": 64.2}, "sites": [["Sr", "2i", 0.0807, 0.1885, 0.1619], ["Sr", "2i", 0.3418, 0.5566, 0.301], ["Mn", "2i", 0.3632, 0.0587, 0.6805], ["N", "2i", 0.1488, 0.3604, 0.7368], ["N", "2i", 0.3054, 0.9285, 0.4904], ["N", "2i", 0.3846, 0.8373, 0.9109]], "relaxed_in": "r²SCAN", "starting_structure": "a guess, made by putting other elements into another crystal's structure, and relaxing or resizing it with learned potentials"}, "values": {"electronic_permittivity": 5.96, "refractive_index": 2.44, "principal_refractive_indices": [2.174, 2.558, 2.57], "birefringence": 0.396, "reflectance_below_the_gap": 0.175, "electronic_polarisability_Å3_per_formula_unit": 13.8, "electronic_permittivity_tensor": [[4.75, -0.04, -0.19], [-0.04, 6.59, 0.02], [-0.19, 0.02, 6.53]], "born_charges_e": [{"site": "Sr1", "mean": 2.59, "tensor": [[2.62, -0.14, -0.17], [0.06, 2.41, 0.65], [-0.06, 0.44, 2.75]]}, {"site": "Sr2", "mean": 2.71, "tensor": [[2.36, 0.19, 0.13], [0.03, 3.13, -0.66], [0.04, -0.55, 2.63]]}, {"site": "Mn", "mean": 2.73, "tensor": [[0.96, -0.17, -0.1], [-0.13, 4.29, -0.75], [-0.05, -0.69, 2.95]]}, {"site": "N1", "mean": -2.93, "tensor": [[-1.88, 0.51, 0.13], [0.37, -5.02, -0.42], [0.19, -0.46, -1.89]]}, {"site": "N2", "mean": -2.26, "tensor": [[-2.45, -0.39, 0.03], [-0.43, -1.89, -0.21], [0.1, -0.32, -2.44]]}, {"site": "N3", "mean": -2.84, "tensor": [[-1.61, -0.01, -0.02], [0.1, -2.92, 1.39], [-0.23, 1.58, -4.01]]}]}, "ground_state": {"method": "r²SCAN", "program": "dft", "energy_above_hull_meV_per_atom": 0, "magnetic_order": "antiferromagnetic"}, "notes_on_the_results": {"notes": ["Where the gap without exact exchange is narrow or closed, as it is here, HSE06's electronic permittivity can be far off.", "The remaining notes are on the crystal's structure and ground state.", "Without a U, the gap in r²SCAN of a compound with moments on an open d shell can be several times too narrow."]}, "run_times": {"this_property": ["HSE06 single point (12 atoms, 48 k-points, spin-polarised): 48 s on 16 vCPUs (AMD EPYC).", "HSE06 DFPT permittivity and Born charges with their ground state (12 atoms, 48 k-points, further k-points of its own for the field's response, spin-polarised): 8.0 min on 32 vCPUs (AMD EPYC).", "Together these used 4.5 vCPU-hours."]}}